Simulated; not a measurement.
{"formula": "BaNiRu2O8", "space_group": "C2/m", "property": "magnetic ground state among collinear orders", "method": {"name": "r²SCAN+U (U = 2.4 eV on Ni)", "program": "dft", "known_error": "On oxides and halides with a U in our tests, it told rightly whether a magnet has a net moment or is an antiferromagnet in 158 of 184, missed measured ordered moments by 0.3 μB on average, and gave an order to 10 of 11 that really have none. Its competing phases and elements may have used one too. Put on one zero, their energies agreed within 0.13 meV per atom in nine of ten, but about one magnetic run in fifty ended in another state."}, "notes": ["The moments are spins alone, and a site's is that within a sphere whose radius is about 0.4 of its atom's shortest bond. That holds only a third to three quarters of a 4d or 5d ion's spin.", "A label such as O1 counts that element's sites, in the structure's order."], "caution": "Some of these results are doubtful; see the notes after them.", "values": {"magnetic_order": "antiferromagnetic", "kind_of_order_is_decided_in_this_method": true, "net_moment_μB_per_formula_unit": 0.0, "site_moments_μB": {"Ni": [1.58, -1.58], "Ru": [0.74, -0.74], "O1": [0.18, -0.18], "O2": [0.2, -0.2], "O3": [0.12, -0.12]}, "list_of_orders": [{"order": "the ground state's order (spins opposed in all of the Ni–Ru pairs at 3.45 Å, all at 3.48 Å and all of the Ru–Ru pairs at 4.93 Å)", "energy_meV_per_magnetic_atom": -60}, {"order": "Ni opposed to Ru (spins opposed in all of the Ni–Ru pairs at 3.45 Å, all at 3.48 Å and none of the Ru–Ru pairs at 4.93 Å)", "energy_meV_per_magnetic_atom": -58}, {"order": "spins opposed in half of the Ni–Ru pairs at 3.45 Å, all at 3.48 Å and none of the Ru–Ru pairs at 4.93 Å", "energy_meV_per_magnetic_atom": -48}, {"order": "parallel spins", "energy_meV_per_magnetic_atom": 0}]}, "structure": {"cell": {"a": 8.417, "b": 5.719, "c": 7.724, "beta": 95.92}, "sites": [["Ba", "2a", 0, 0, 0], ["Ni", "2c", 0, 0, 0.5], ["Ru", "4i", 0.3833, 0, 0.7008], ["O", "4i", 0.2362, 0, 0.5238], ["O", "4i", 0.3117, 0, 0.9087], ["O", "8j", -0.0007, 0.2408, 0.3038]], "relaxed_in": "r²SCAN+U (U = 2.4 eV on Ni)", "starting_structure": "a calculated one from the Alexandria database"}, "ground_state": {"method": "r²SCAN+U", "program": "dft", "energy_above_hull_meV_per_atom": 88}, "notes_on_the_results": {"notes": ["By their coarse meshes of k-points, the list's energies can be several meV off.", "Spins are opposed in all of the Ni–Ru pairs at 3.44 Å and in none of the Ru–Ru pairs at 3.84 Å. The spins form alternating (001) layers, 1.5 to 4.6 Å apart.", "This is the lowest state found from 14 collinear starts. The list's distances and energies, per Ni or Ru atom, are from rougher runs with fewer k-points, on the structure relaxed from parallel spins. With the two compared states relaxed and with the full k-points, this state lies 69 meV per Ni or Ru atom below parallel spins. The list leaves out further states, from −47 up.", "The crystal has moments on Ru, which has no U, and in our tests on such compounds the gap in r²SCAN+U was typically a third of HSE06's.", "The ground state leaves out spin–orbit coupling, which is strong on Ru, and can change or remove the moments, and with them the order and any gap."]}}